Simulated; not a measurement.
{"formula": "LaAgMo2O8", "space_group": "I-4", "property": "spin–orbit splittings at the band edges", "method": {"name": "r²SCAN with spin–orbit coupling", "program": "dft", "known_error": "In our tests on 11 semiconductors with no atom heavier than tellurium, r²SCAN's split-off energies were typically 5% under the measured ones (in Carrier and Wei, arXiv:cond-mat/0403409), while its gaps are usually too narrow, and its spin splittings have had only one test against measurement (Sakano et al., arXiv:1205.3005)."}, "notes": ["The bands, and so the gap, were made self-consistent with spin–orbit coupling, with no atom moved.", "Coordinates of k are in the reciprocal axes of the conventional cell.", "The remaining notes are on the crystal's structure and ground state.", "r²SCAN puts Cu's and Ag's filled d levels too high, so such a compound's gap is typically 0.8 to 1.5 eV too narrow, and can close."], "structure": {"cell": {"a": 5.372, "c": 11.588}, "sites": [["Ag", "2a", 0, 0, 0], ["La", "2c", 0, 0.5, 0.25], ["Mo", "2b", 0, 0, 0.5], ["Mo", "2d", 0, 0.5, 0.75], ["O", "8g", 0.1407, 0.2336, 0.4133], ["O", "8g", 0.1482, 0.7372, 0.832]], "relaxed_in": "r²SCAN", "starting_structure": "a calculated one from the Alexandria database"}, "values": {"r²SCAN_gap_without_the_coupling_eV": 2.82, "r²SCAN_gap_with_the_coupling_eV": 2.68, "valence_top_at": "near k = (0.08, 0.15, 0.94)", "conduction_bottom_at": "near k = (0, 0, 0.58)", "valence_spin_splitting_meV": 88, "valence_spin_splitting_coefficient_α_eV_Å": 0.25, "conduction_spin_splitting_meV": 0}, "ground_state": {"method": "r²SCAN", "program": "dft", "energy_above_hull_meV_per_atom": 0, "magnetic_order": "none"}, "notes_on_the_results": {"notes": ["Without the coupling, neither edge is a threefold level that lies clear of the other bands, so no split-off energy is given.", "Spins at the valence edge: the band's two branches lie 88 meV apart. The edge lies 0.199 Å⁻¹ from the zone-boundary point k = (0, 0, 1), where time reversal makes them meet, and 21 meV higher than the band there. Near that point they part by 2αk, with a linear coefficient α of 0.25 eV Å across [0 0 1] and next to nothing along it. The spins turn the opposite way to k as k goes round the point, in Dresselhaus's pattern. Their component along any one axis makes up at most 50% of their squared length, with each direction of k weighted by its splitting squared. Rashba's pattern makes up 0% of the spins' squared length, with the same weights.", "Spins at the conduction edge: the band's two branches lie within 1 meV of each other. The edge is a valley away from the k-points at which time reversal makes them meet, so it has no linear coefficient. Of such points the band comes nearest to the edge at the zone-boundary point k = (0, 0, 1), 20 meV higher, near which its branches part by 2αk, with α of 0.06 eV Å across [0 0 1] and next to nothing along it."]}, "run_times": {"this_property": ["r²SCAN+SOC single point with band energies (12 atoms, 75 k-points, with a search for the band edges over many further k-points): 31 s on 16 vCPUs (AMD EPYC)."]}}